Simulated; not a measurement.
{"formula": "Ba2MgZn4Ge3", "space_group": "P-4m2", "property": "Bader charges", "method": {"name": "r²SCAN, with Bader's analysis of the density", "program": "our DFT code", "known_error": "In our tests on over 100 crystals, our DFT code's and VASP's mean charges of an element differed by 0.01 e in the median, and by about 0.3 e at most, in perchlorates, where our DFT code's match a calculation with all the electrons."}, "notes": ["Sites are numbered by element in the order of the structure's list, and are given only where an element's atoms differ by 0.05 e or more.", "A Bader charge is not an oxidation state: in a salt it's usually smaller, and in an alloy it also counts how the atoms share the space.", "Our own script averages the atoms' charges, and gives any maximum of the density on a bond between two like atoms of a non-metal or metalloid to those atoms.", "Electrons between the atoms, as in an electride, count as an atom's unless the density has a maximum there."], "structure": {"cell": {"a": 4.464, "c": 11.136}, "sites": [["Ba", "2g", 0, 0.5, 0.2656], ["Mg", "1a", 0, 0, 0], ["Zn", "1c", 0.5, 0.5, 0.5], ["Zn", "1d", 0, 0, 0.5], ["Zn", "2g", 0, 0.5, 0.8596], ["Ge", "1b", 0.5, 0.5, 0], ["Ge", "2g", 0, 0.5, 0.6261]], "relaxed_in": "r²SCAN", "starting_structure": "a calculated one from the Alexandria database"}, "values": {"mean_charges_e": {"Ba": 1.2, "Mg": 1.36, "Zn": -0.25, "Ge": -0.92}, "charges_of_unlike_sites_e": {"Zn1": 0.14, "Zn2": 0.14, "Zn3": -0.64, "Ge1": -0.98, "Ge2": -0.89}, "mean_basin_volumes_Å3": {"Ba": 26.0, "Mg": 8.8, "Zn": 20.3, "Ge": 26.6}}, "ground_state": {"method": "r²SCAN", "program": "our DFT code", "energy_above_hull_meV_per_atom": 62, "magnetic_order": "none"}, "run_times": {"this_property": ["Our DFT code, r²SCAN single point with Bader charges (10 atoms, 384 k-points): 40 s on 4 vCPUs (AMD EPYC)."]}}